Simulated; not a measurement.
{"formula": "K2Cd2IrO6", "space_group": "C2/m", "property": "relaxed structure and formation energy", "method": {"name": "r²SCAN", "program": "dft", "known_error": "On oxides and halides in our tests, it missed measured formation enthalpies by 0.07 eV per atom and volumes by 1% on average. Its competing phases and elements may have used any of our builds. Put on one zero, their energies agreed within 0.13 meV per atom in nine of ten, but about one magnetic run in fifty ended in another state."}, "notes": ["A learned potential took the relaxation's first steps, and DFT finished it. No distortion of lower symmetry was looked for, except any that an order of spins or orbitals brings, so the crystal may be unstable against one.", "The values with spin–orbit coupling rest on a further run, with no atom moved and the spins started along c. All the others leave it out.", "The hull is built from a list of measured and predicted phases of these elements, in the same method. Most of those were relaxed by a learned potential and then loosely by DFT, which in a few left the potential's cell as it was.", "In our tests the cohesive energies of 22 transition metals missed by 0.4 eV per atom on average, and a compound carries its elements' errors in proportion.", "A label such as O1 counts that element's sites, in the structure's order.", "The formation energy is relative to bcc K, hcp Cd, fcc Ir and O₂ molecules.", "Our list of phases has no other structure of this formula, so none was compared.", "Its gap is called direct or indirect in the zone of the magnetic cell, which is twice as large as the crystal's primitive cell and folds its bands.", "The magnetic orders were compared without spin–orbit coupling, which is strong on Ir, and can change which is lowest.", "r²SCAN can choose the wrong magnetic order, or give one to a crystal that really has none."], "caution": "Some of these results are doubtful; see the notes after them.", "structure": {"cell": {"a": 5.811, "b": 9.668, "c": 6.418, "beta": 108.76}, "sites": [["K", "4g", 0, 0.177, 0], ["Cd", "4h", 0, 0.3382, 0.5], ["Ir", "2c", 0, 0, 0.5], ["O", "4i", 0.2168, 0, 0.3212], ["O", "8j", 0.2012, 0.1442, 0.678]], "relaxed_in": "r²SCAN", "before_relaxation": {"source": "a calculated one from the Alexandria database", "space_group": "C2/m", "cell": {"a": 5.92, "b": 9.837, "c": 6.466, "beta": 108.57}, "sites": [["K", "4g", 0, 0.1762, 0], ["Cd", "4h", 0, 0.3386, 0.5], ["Ir", "2c", 0, 0, 0.5], ["O", "4i", 0.2144, 0, 0.3204], ["O", "8j", 0.2008, 0.1438, 0.6774]]}}, "values": {"formation_energy_eV_per_atom": -1.242, "energy_above_hull_meV_per_atom": 35, "cohesive_energy_eV_per_atom": 3.79, "band_gap_eV": 0.57, "gap_is_direct": false, "least_direct_gap_eV": 0.72, "density_g_per_cm3": 5.75, "volume_Å3_per_atom": 15.52, "magnetic_order": "antiferromagnetic", "kind_of_order_is_decided_in_this_method": true, "net_moment_μB_per_formula_unit": 0.0, "formation_energy_with_spin_orbit_eV_per_atom": -1.249, "band_gap_with_spin_orbit_eV": 0.51, "dimensions_of_bonding": 3, "is_polar": false, "nearest_neighbours_Å": {"Ir–O": 1.94, "Cd–O": 2.29, "K–O": 2.66}, "neighbours": {"K": "6 O (2 at 2.66, 2 at 2.70 and 2 at 2.82 Å)", "Cd": "6 O (2 at 2.29, 2 at 2.31 and 2 at 2.37 Å) [CdO₆ octahedron, angles 71 to 103°]", "Ir": "6 O (4 at 1.94 and 2 at 1.96 Å) [IrO₆ octahedron]", "O1": "1 Ir at 1.96 Å, 2 Cd at 2.29 Å and 2 K at 2.66 Å", "O2": "1 Ir at 1.94 Å, 2 Cd at 2.31 and 2.37 Å and 2 K at 2.70 and 2.82 Å"}, "shortest_distances_of_other_pairs_Å": {"Cd–Cd": 3.13, "K–K": 3.23, "Cd–Ir": 3.27, "K–Cd": 3.57, "K–Ir": 3.64}, "lowest_mixture_of_other_formulas": [{"formula": "K3IrO5", "space_group": "C2/m", "share_of_atoms": 0.409, "formation_energy_eV_per_atom": -1.322, "structure_is_from": "our own calculations"}, {"formula": "CdO", "space_group": "Fm-3m", "share_of_atoms": 0.364, "formation_energy_eV_per_atom": -1.257, "structure_is_from": "the Materials Project"}, {"formula": "KIrO3", "space_group": "Pn-3", "share_of_atoms": 0.227, "formation_energy_eV_per_atom": -1.227, "structure_is_from": "the Materials Project"}], "energy_above_that_mixture_meV_per_atom": 35}, "notes_on_the_results": {"notes": ["Through its 6 O, Cd shares edges with 3 Cd and 3 Ir. Through its 6 O, Ir shares edges with 6 Cd. That count leaves out K.", "Without a U, the gap in r²SCAN of a compound with moments on an open d shell can be several times too narrow."]}, "run_times": {"relaxation_and_ground_state": ["The learned potential PET-MAD, first guess at the structure, which DFT may not use (11 atoms): 17 s on 4 vCPUs (AMD EPYC).", "r²SCAN single point, 2 runs (11 atoms): 19 s (180 k-points, light settings) and 23 s (63 k-points, spin-polarised) on 4 vCPUs (Intel Xeon).", "r²SCAN single point, 12 runs (spin-polarised): from 7 s (11 atoms, 192 k-points, light settings) to 43 s (11 atoms, 567 k-points) on 16 vCPUs, summing to 3.2 min.", "r²SCAN relaxation, 2 runs (spin-polarised): 8 s (11 atoms, 5×5×5 k-mesh, 6 steps) and 16 s (22 atoms, 60 k-points, 4 steps) on 16 vCPUs.", "r²SCAN single point with band energies, 3 runs (22 atoms, spin-polarised): from 11 s (40 k-points, bands at 12 k-points) to 62 s (120 k-points, bands at 131 k-points) on 16 vCPUs (Intel Xeon), summing to 1.8 min.", "r²SCAN+SOC single point with band energies (22 atoms, 40 k-points, bands at 12 k-points): 41 s on 16 vCPUs (Intel Xeon).", "Together these used 1.7 vCPU-hours."]}}